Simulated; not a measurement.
{"formula": "BaCa5Mg2", "space_group": "Immm", "property": "electric field gradients and quadrupole couplings", "method": {"name": "r²SCAN", "program": "dft", "known_error": "In our tests on 74 crystals, none a known magnet or with a U, 83 quadrupole couplings lay typically 10% from the measured ones, but small ones can be far off, and in four salts with nearly degenerate d orbitals Fe's Mössbauer splittings were mostly 1.6 to 3 times too large."}, "notes": ["The gradients are for atoms at rest. Vzz is the tensor's principal value of largest size. A coupling is the size of eQVzz/h, for the isotope's tabulated quadrupole moment Q (Stone, IAEA, INDC(NDS)-0833, 2021). A site's number counts its element's sites in the structure's order."], "caution": "Some of these results are doubtful; see the notes after them.", "structure": {"cell": {"a": 4.059, "b": 11.339, "c": 14.259}, "sites": [["Ba", "2a", 0, 0, 0], ["Ca", "2d", 0.5, 0, 0.5], ["Ca", "8l", 0, 0.2129, 0.3578], ["Mg", "4j", 0.5, 0, 0.2423]], "relaxed_in": "r²SCAN", "starting_structure": "a calculated one from the Alexandria database"}, "values": {"sites": {"Ba": {"Vzz_1e21_V_per_m2": 9.52, "asymmetry": 0.41, "isotope": "137Ba", "quadrupole_coupling_size_MHz": 54.3, "highest_NQR_line_MHz": 27.9}, "Ca1": {"Vzz_1e21_V_per_m2": -0.93, "asymmetry": 0.82, "isotope": "43Ca", "quadrupole_coupling_size_MHz": 0.915, "highest_NQR_line_MHz": 0.182}, "Ca2": {"Vzz_1e21_V_per_m2": -0.49, "asymmetry": 0.54, "isotope": "43Ca", "quadrupole_coupling_size_MHz": 0.482, "highest_NQR_line_MHz": 0.1}, "Mg": {"Vzz_1e21_V_per_m2": 1.03, "asymmetry": 0.34, "Vzz_axis": "along a", "isotope": "25Mg", "quadrupole_coupling_size_MHz": 4.95, "highest_NQR_line_MHz": 1.45}}}, "ground_state": {"method": "r²SCAN", "program": "dft", "energy_above_hull_meV_per_atom": 67, "magnetic_order": "antiferromagnetic"}, "notes_on_the_results": {"notes": ["The run for the nuclei lost most of the crystal's weak moments, so its values aren't those of the magnetic state.", "At Ba, Ca1 and Ca2, a coarser mesh of k-points may change the gradient by up to a quarter, or by 0.04 × 10²¹ V/m² where it is small.", "Where the asymmetry is near 1, Vzz's sign and axis say little.", "The remaining notes are on the crystal's structure and ground state.", "DFT often gives a metal weak moments that the real one lacks, so this one's may not be real.", "In its magnetic order, a distortion strains the crystal by up to 0.3%, which is averaged out in the structure that is given."]}, "run_times": {"this_property": ["r²SCAN single point with electric field gradients, 2 runs (16 atoms, spin-polarised): 6.1 min (144 k-points) and 12 min (324 k-points) on 16 vCPUs (Intel Xeon)."]}}